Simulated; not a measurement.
{"property": "how strain changes a hop's barrier", "host": "zinc-blende ZnS", "formula": "ZnS", "defect": "In on a site of Zn paired with a vacancy of Zn", "symbol": "In_Zn–v_Zn", "method": "Plane-wave PAW DFT, in a supercell of 256 sites with one k-point away from Γ, Gaussian smearing of 0.01 eV and no symmetry, at 0 K and without vibrations, dispersion or spin–orbit coupling. The starts are the lowest form and the highest saddle of the lowest path for long-range travel that a search with elastic bands had found in r²SCAN, without strain and with an older build. That path keeps the vacancy within 5.3 Å of the guest. r²SCAN relaxed the atoms to 0.005 eV/Å without strain, and to 0.01 at each strain of the series. The saddle, to twice those forces, came from a minimum-mode search that tested its curvature and order once but not its ends, and was mostly followed by relaxations across that mode and our own Newton steps along it. HSE06 and PBEsol each moved the atoms again, without strain. Each method has its own lattice and elastic constants, and its cutoff's middle is 450 eV in r²SCAN, 390 eV in HSE06 and 390 eV in PBEsol. Each relaxed cell was searched for lower electronic states. A strained one starts from the unstrained structure and magnetic order, so another form may come lower under strain. Dipoles come from the stress less the perfect supercell's, averaged over the defect's own symmetry. Charged formation energies have Kumagai and Oba's correction, with r²SCAN's static permittivity and its slope in the strain. Their dipoles take the band edge's own slope, in place of the program's estimated offset. A barrier is a plain difference of energies.", "known_error": "This kind missed its check against measurements. The main methods missed five measured migration volumes, all small, by 93% of their mean size on average. Only one was in a host with a gap, germanium, where r²SCAN has the right sign but over twice the size. No saddle's anisotropy was checked. A migration volume can depend on the supercell's size, mostly in oxides and Ge. In r²SCAN a larger supercell changed 13 of 77 migration volumes by over 10% and 0.5 Å³, with a median of 19% among those. Ten of them were among the 32 in oxides, and two among the five in Ge.", "definitions": "Strain and stress are positive in tension. The conventional cell's a lies along x and its b in the plane of x and y, and tensors are listed as xx, yy, zz, yz, xz and xy. The elastic dipole is minus the formation energy's slope in the strain, with the atoms' chemical potentials fixed. The relaxation volume is that energy's slope in the pressure, where 1 Å³ is 6.24 meV/GPa. It's the crystal's change of volume at a fixed number of sites. An atom's listed neighbours are only its nearest, and may leave out bonds that are over about a tenth longer. So these volumes and the series leave out the new site that a vacancy's atom may take elsewhere, which its formation volume and enthalpy would include. A charged defect's values depend on where its electrons go, and have the Fermi level tied to the valence band's top unless they name the conduction band. Where a strain splits either edge, dipoles and slopes take its mean. The barrier is the saddle's energy over the lowest form's, which needn't lie beside it, and leaves out the defect's formation. The migration dipole is the saddle's less the mean over the lowest form's orientations, and a positive migration volume means that pressure raises the barrier. Under biaxial strain the crystal is a film on the named plane with a free face, and under uniaxial stress a bar along the named direction with free sides, both by linear elasticity. Slopes are for the printed orientation under each equivalent plane or direction. The series takes at each sign the one that lowers the energy most, as if the defect could turn, and does so for the form and the saddle separately, so it gives the easiest copy of this hop, which needn't be enough for long-range travel. The barrier's slopes hold only while a strain splits the lowest form's orientations by less than kT.", "notes": ["Another saddle on the path lay within 0.15 eV of this one, and could become the highest under strain.", "This charge needn't be the stable one at a given Fermi level."], "host_crystal": {"space_group": "F-43m", "a_b_c_Å": {"r²SCAN": [5.39, 5.39, 5.39], "HSE06": [5.425, 5.425, 5.425], "PBEsol": [5.357, 5.357, 5.357]}, "volume_per_atom_Å3": {"r²SCAN": 19.58, "HSE06": 19.96, "PBEsol": 19.21}, "bulk_modulus_GPa": {"r²SCAN": 79, "HSE06": 75, "PBEsol": 79}, "elastic_constants_in_r²SCAN_GPa": {"C11": 107, "C12": 64, "C44": 50}, "band_gap_eV": {"r²SCAN": 2.71, "HSE06": 3.28, "PBEsol": 2.09}, "gap_under_pressure_meV_per_GPa": {"r²SCAN": 58.5, "HSE06": 63.2, "PBEsol": 54.6}}, "lowest_form": {"charge": -1, "net_spin_μB": 0, "structure_in_r²SCAN": {"point_group_within_0.04_Å": "m", "in_words": "One In has 4 S at 2.40 to 2.50 Å, and lies on a site of Zn, which in the perfect crystal has 4 neighbours at a mean 2.33 Å. A site of Zn, which in the perfect crystal has 4 neighbours at a mean 2.33 Å, is empty, with 4 S at 2.20 to 2.26 Å from its middle.", "nearest_atoms_Å": ["In 1.30 -1.30 -0.02", "S -0.10 0.10 -1.37", "S -2.60 0.01 1.32", "S -0.01 2.60 1.32", "S -2.61 2.61 -1.28", "S -0.03 -2.79 1.45", "S 2.79 0.03 1.45", "S 2.79 -2.79 -1.38"]}, "Bader_charges_and_volumes_in_r²SCAN": "In +1.34 e and 18.3 Å³; the perfect host's S -0.97 e and 26.1 Å³; the perfect host's Zn +0.97 e and 13.1 Å³", "elastic_dipole_eV": {"r²SCAN": [0.3, 0.3, 0.7, -0.2, 0.2, 0.2], "HSE06": [0.6, 0.6, 1.0, -0.2, 0.2, 0.2], "PBEsol": [-0.8, -0.8, -0.4, -0.2, 0.2, 0.2]}, "relaxation_volume_Å3": {"r²SCAN": 0.9, "HSE06": 1.6, "PBEsol": -1.3}, "relaxation_volume_with_the_Fermi_level_at_the_conduction_band_Å3": {"r²SCAN": -8.4, "HSE06": -8.6, "PBEsol": -10.1}}, "saddle": {"charge": -1, "net_spin_μB": 0, "structure_in_r²SCAN": {"point_group_within_0.04_Å": "m", "in_words": "One In has 4 S at 2.43 to 2.52 Å, and lies on a site of Zn, which in the perfect crystal has 4 neighbours at a mean 2.33 Å. One Zn lies between the sites, with 1 S at 2.15 Å and 2 S at 2.39 Å. A site of Zn, which in the perfect crystal has 4 neighbours at a mean 2.33 Å, is empty, with 4 S at 2.19 to 2.51 Å from its middle. A second has the same distances.", "nearest_atoms_Å": ["In 1.16 -1.93 -1.16", "Zn -0.68 0.36 0.68", "S -0.24 2.42 0.24", "S -0.34 -0.47 -2.41", "S 2.41 -0.47 0.34", "S 2.39 2.08 2.87", "S -2.87 2.08 -2.39", "S -0.34 -0.61 2.84", "S -2.84 -0.61 0.34", "S 2.56 -3.39 -2.56", "S -0.30 -3.37 0.30"]}, "Bader_charges_and_volumes_in_r²SCAN": "In +1.31 e and 18.0 Å³; Zn +0.98 e and 13.5 Å³", "elastic_dipole_eV": {"r²SCAN": [0.4, 4.6, 0.4, 0.1, -2.1, -0.1], "HSE06": [0.9, 5.0, 0.9, 0.2, -2.1, -0.2], "PBEsol": [-1.3, 3.0, -1.3, 0.0, -2.0, 0.0]}, "relaxation_volume_Å3": {"r²SCAN": 3.7, "HSE06": 4.9, "PBEsol": 0.2}, "relaxation_volume_with_the_Fermi_level_at_the_conduction_band_Å3": {"r²SCAN": -5.7, "HSE06": -5.3, "PBEsol": -8.5}}, "hop": {"largest_moves_between_its_ends": "Zn by (-2.6, 0.0, -2.6) Å", "barrier_eV": {"r²SCAN": 1.41, "HSE06": 1.4, "PBEsol": 1.39}, "migration_dipole_eV": {"r²SCAN": [0.0, 4.1, 0.0, 0.1, -2.1, -0.1], "HSE06": [0.2, 4.3, 0.2, 0.2, -2.1, -0.2], "PBEsol": [-0.7, 3.7, -0.7, 0.0, -2.0, 0.0]}, "migration_volume_Å3": {"r²SCAN": 2.7, "HSE06": 3.3, "PBEsol": 1.6}, "slopes_of_the_barrier": {"meV_per_%_of_biaxial_strain": {"(0 0 1), (1 0 0)": {"r²SCAN": -41, "HSE06": -43, "PBEsol": -38}, "(0 1 0)": {"r²SCAN": 50, "HSE06": 47, "PBEsol": 58}}, "meV_per_%_of_strain_under_uniaxial_stress": {"[1 1 0], [0 1 -1]": {"r²SCAN": -20, "HSE06": -20, "PBEsol": -20}, "[1 -1 0], [0 1 1]": {"r²SCAN": -22, "HSE06": -24, "PBEsol": -19}, "[1 0 -1]": {"r²SCAN": 5, "HSE06": 3, "PBEsol": 10}, "[1 0 1]": {"r²SCAN": 46, "HSE06": 44, "PBEsol": 49}}}, "classical_rates_with_an_assumed_prefactor_of_1e13_per_s": {"at_400_°C": {"log10_of_hops_per_s": {"r²SCAN": 2.4, "HSE06": 2.5, "PBEsol": 2.6}, "factor_at_1_GPa_of_pressure": {"r²SCAN": 0.74, "HSE06": 0.7, "PBEsol": 0.84}, "range_of_the_methods_in_decades": 0.1}}}, "agreement_of_the_methods": "Each of the defect's volumes and slopes has 3 methods. Of the 11 that aren't close to zero, they differ on the sign of 1 (the volume of the lowest form), and their range is a median 20% of the largest size.", "series_in_r²SCAN": {"hydrostatic_pressure": {"volume_change_%": [-1.5, 0.0, 1.5], "pressure_GPa": [1.22, 0.0, -1.14], "lowest_form": {"mean_distance_from_In_to_its_4_nearest_S_Å": [2.458, 2.467, 2.475], "mean_distance_from_an_empty_site_of_Zn_to_its_neighbours_Å": [2.2, 2.238, 2.277]}, "saddle": {"mean_distance_from_In_to_its_4_nearest_S_Å": [2.453, 2.461, 2.47], "mean_distance_from_an_empty_site_of_Zn_to_its_neighbours_less_any_that_has_left_its_site_Å": [2.295, 2.327, 2.359]}, "barrier_eV": [1.429, 1.412, 1.389]}, "biaxial_strain_on_(0 0 1)_unless_another_is_named": {"strain_%": [-2.0, -1.0, 0.0, 1.0, 2.0], "stress_GPa": [-2.03, -0.98, 0.0, 0.92, 1.78], "volume_change_per_unit_strain": 0.8, "lowest_form": {"plane": ["(0 0 1)", "(0 0 1)", null, "(0 1 0)", "(0 1 0)"], "mean_distance_from_In_to_its_4_nearest_S_Å": [2.46, 2.463, 2.467, 2.471, 2.477], "mean_distance_from_an_empty_site_of_Zn_to_its_neighbours_Å": [2.203, 2.218, 2.238, 2.262, 2.283]}, "saddle": {"plane": ["(0 1 0)", "(0 1 0)", null, "(0 0 1)", "(0 0 1)"], "mean_distance_from_In_to_its_4_nearest_S_Å": [2.45, 2.455, 2.461, 2.465, 2.468], "mean_distance_from_an_empty_site_of_Zn_to_its_neighbours_less_any_that_has_left_its_site_Å": [2.286, 2.305, 2.327, 2.344, 2.361]}, "barrier_eV": [1.302, 1.363, 1.412, 1.371, 1.328]}, "uniaxial_stress_along_[1 1 0]_unless_another_is_named": {"strain_%": [-1.0, 0.0, 1.0], "stress_GPa": [-0.99, 0.0, 0.96], "volume_change_per_unit_strain": 0.41, "lowest_form": {"direction": ["[1 -1 0]", null, "[0 1 -1]"], "mean_distance_from_In_to_its_4_nearest_S_Å": [2.465, 2.467, 2.469], "mean_distance_from_an_empty_site_of_Zn_to_its_neighbours_Å": [2.229, 2.238, 2.25]}, "saddle": {"direction": ["[1 0 1]", null, "[1 -1 0]"], "mean_distance_from_In_to_its_4_nearest_S_Å": [2.458, 2.461, 2.463], "mean_distance_from_an_empty_site_of_Zn_to_its_neighbours_less_any_that_has_left_its_site_Å": [2.317, 2.327, 2.337]}, "barrier_eV": [1.37, 1.412, 1.391]}}, "run_times": ["r²SCAN relaxation and search for lower states of the perfect supercell, in the DFT code (256 atoms): 191 s on 32 vCPUs (AMD EPYC).", "r²SCAN relaxation and search for lower states, in the DFT code (255 atoms): 260 s on 32 vCPUs (AMD EPYC 9755).", "r²SCAN relaxations and searches for lower states under strain of the perfect supercell, in the DFT code, 6 runs (256 atoms): 303 to 923 s each on 32 vCPUs (AMD EPYC, AMD EPYC 9755, Intel Xeon).", "r²SCAN relaxations and searches for lower states under strain, in the DFT code (255 atoms): 2,039 s on 32 vCPUs (AMD EPYC 9755).", "r²SCAN saddle search and search for lower states, in the DFT code (255 atoms): 1,265 s on 32 vCPUs (AMD EPYC 9755).", "r²SCAN saddle searches and searches for lower states under strain, in the DFT code (255 atoms): 2,119 s on 32 vCPUs (AMD EPYC 9755).", "HSE06 relaxation and search for lower states of the perfect supercell, in the DFT code (256 atoms): 50 s on one H200.", "HSE06 relaxation and search for lower states, in the DFT code (255 atoms): 58 s on one H100.", "HSE06 saddle search and search for lower states, in the DFT code (255 atoms): 59 s on one H100.", "PBEsol relaxation and search for lower states of the perfect supercell, in the DFT code (256 atoms): 278 s on 16 vCPUs (Intel Xeon).", "PBEsol relaxation and search for lower states, in the DFT code (255 atoms): 341 s on 16 vCPUs (AMD EPYC 9755).", "PBEsol saddle search and search for lower states, in the DFT code (255 atoms): 321 s on 16 vCPUs (AMD EPYC 9755)."]}